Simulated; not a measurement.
{"formula": "InAlAs2", "space_group": "I-42d", "property": "second-order optical susceptibility", "method": {"name": "r²SCAN perturbation theory to third order, for the electrons at low frequency with the ions held, on the structure from r²SCAN+rVV10", "program": "The DFT code, with our own scripts for the figures over directions", "known_error": "In our tests on CdTe, ZnGeP₂, GaAs and ZnO, whose gaps in r²SCAN are under 1.5 eV, the largest entries were 1.2, 1.2, 1.35 and 3.2 times those measured with infrared light (ZnO's by Zu et al., arXiv:2304.14532), and a smaller entry was far rougher."}, "notes": ["The response has local fields but no excitons, and keeps r²SCAN's own gap, which is about 1.4 eV on its k-mesh, though a mesh can miss the band edges.", "d is half of χ⁽²⁾, in Voigt's notation with x, y and z along a, b and c. Symmetry, and Kleinman's at low frequency, gives the entries that aren't listed, and all change sign in the inverted crystal.", "A powder's d is Kurtz and Perry's root mean square over orientations, which ignores phase matching. The largest d is a size, without its sign.", "A direction in square brackets is a lattice vector's.", "The remaining notes are on the crystal's structure and ground state.", "The gap in r²SCAN+rVV10 is typically 20 to 30% too narrow, by our tests."], "values": {"powder_d_pm_per_V": 53.6, "largest_d_with_pump_and_harmonic_polarised_alike_pm_per_V": 73.2, "light_polarised_for_that_d": "along [221]", "d_pm_per_V": {"d14": 63.4}, "refractive_indices_for_light_polarised": {"across c": 3.141, "along c": 3.103}, "miller_ratio_pm_per_V": 0.079}, "structure": {"cell": {"a": 5.871, "c": 11.693}, "sites": [["In", "4a", 0, 0, 0], ["Al", "4b", 0, 0, 0.5], ["As", "8d", 0.2761, 0.25, 0.125]], "relaxed_in": "r²SCAN+rVV10", "starting_structure": "a calculated one from the Alexandria database"}, "ground_state": {"method": "r²SCAN+rVV10", "program": "dft", "energy_above_hull_meV_per_atom": 0, "magnetic_order": "none"}, "notes_on_the_results": {"notes": ["Miller's ratio is the powder's d over the cube of the mean linear susceptibility. The run bounds its own numerical error at 2.08 pm/V in an entry of d.", "The remaining notes are on the crystal's structure and ground state.", "An estimate puts this formula's other structure higher. It rests on a stored DFT result in the DFT code's r²SCAN, shifted by a fit to the scale of the DFT code's r²SCAN+rVV10. Only the shift depends on a structure that a learned potential relaxed."]}, "run_times": {"this_property": ["r²SCAN DFPT Raman tensors and χ⁽²⁾ with their ground state, 2 runs (8 atoms): 37 min (4×4×4 k-mesh, 640-point k-mesh for the field's response in a reduced basis) and 72 min (6×6×6 k-mesh, 1,200-point k-mesh for the field's response in a reduced basis) on 16 vCPUs."]}}